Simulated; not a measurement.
{"formula": "Dy6IrO12", "space_group": "R-3", "property": "relaxed structure and formation energy", "method": {"name": "r²SCAN", "program": "our DFT code", "known_error": "On compounds of trivalent lanthanides with 4f in the core in our tests, it missed measured volumes by 1.5% and five formation enthalpies by 0.1 eV per atom on average. Its competing phases and elements may have used any of our builds. Put on one zero, their energies agreed within 0.13 meV per atom in nine of ten, but about one magnetic run in fifty ended in another state."}, "notes": ["A learned potential took the relaxation's first steps, and DFT finished it. No distortion of lower symmetry was looked for, except any that an order of spins or orbitals brings, so the crystal may be unstable against one.", "The values with spin–orbit coupling rest on a further run, with no atom moved and the spins started along c. All the others leave it out.", "The hull is built from a list of measured and predicted phases of these elements, in the same method. Most of those were relaxed by a learned potential and then loosely by DFT, which in a few left the potential's cell as it was.", "A label such as O1 counts that element's sites, in the structure's order.", "The formation energy is relative to hcp Dy (taken without spin, though weak 5d moments would lower that metal by about 20 meV per atom in r²SCAN with 4f frozen), fcc Ir and O₂ molecules.", "Our list of phases has no other structure of this formula, so none was compared.", "Dy is calculated as trivalent, with its 4f electrons held in the core, so their moment and levels are left out. Its PAW file is pslibrary's, regenerated with an added f projector that was set by agreement with VASP.", "Holding 4f in the core leaves false steps in formation energy from one lanthanide to the next. In our tests against measurement, and relative to La₂O₃, the sesquioxides in plain r²SCAN are bound too weakly by 0.4 eV for each Pr, 0.25 for Nd and 0.1 for Sm, and too strongly by up to 0.1 for Tb to Er and 0.2 for Tm. Gd's and Lu's, with 4f in the valence, are 0.15 and 0.2 too weak on that scale. The steps are smaller in alloys. The energy above the hull mostly cancels these steps. A frozen 4f shell overstates the lanthanides' contraction. In our r²SCAN tests against measured cells, insulators' volumes were typically 2% too large with Pr or Nd and 1 to 2% too small with Dy to Tm, against 0.5% too large with Y, La or Lu.", "Its gap is called direct or indirect in the zone of the magnetic cell, which is twice as large as the crystal's primitive cell and folds its bands.", "With spin–orbit coupling a gap in r²SCAN is usually too narrow, so it needn't be nearer the real one than the gap without.", "Its values with spin–orbit coupling are our DFT code's without it, plus the changes that VASP finds in r²SCAN, since our DFT code can't add it with our PAW files that hold 4f electrons in the core.", "The magnetic orders were compared without spin–orbit coupling, which is strong on Ir, and can change which is lowest.", "r²SCAN can choose the wrong magnetic order, or give one to a crystal that really has none."], "caution": "Some of these results are doubtful; see the notes after them.", "values": {"formation_energy_eV_per_atom": -3.293, "energy_above_hull_meV_per_atom": 0, "band_gap_eV": 1.04, "gap_is_direct": true, "least_direct_gap_eV": 1.04, "density_g_per_cm3": 8.85, "volume_Å3_per_atom": 13.42, "magnetic_order_without_4f_moments": "antiferromagnetic", "kind_of_order_is_decided_in_this_method": true, "net_moment_without_4f_moments_μB_per_formula_unit": 0.0, "formation_energy_with_spin_orbit_eV_per_atom": -3.283, "band_gap_with_spin_orbit_eV": 0.87, "dimensions_of_bonding": 3, "is_polar": false, "nearest_neighbours_Å": {"Ir–O": 1.95, "Dy–O": 2.19}, "neighbours": {"Dy": "7 O at 2.19 to 2.63 Å", "Ir": "6 O at 1.95 Å [IrO₆ octahedron, angles 85 to 95°]", "O1": "4 Dy at 2.19 to 2.27 Å", "O2": "1 Ir at 1.95 Å and 3 Dy (1 at 2.38, 1 at 2.41 and 1 at 2.63 Å)"}, "shortest_distances_of_other_pairs_Å": {"Dy–Dy": 3.53, "Dy–Ir": 3.57}, "lowest_mixture_of_other_formulas": [{"formula": "Dy2O3", "space_group": "Ia-3", "share_of_atoms": 0.526, "formation_energy_eV_per_atom": -3.911, "structure_is_from": "the Materials Project"}, {"formula": "Dy2IrO6", "space_group": "P2_12_12_1", "share_of_atoms": 0.474, "formation_energy_eV_per_atom": -2.548, "structure_is_by_analogy": true}], "energy_above_that_mixture_meV_per_atom": -27}, "structure": {"cell": {"a": 9.743, "c": 9.305}, "sites": [["Dy", "18f", 0.0431, 0.2554, 0.6437], ["Ir", "3a", 0, 0, 0], ["O", "18f", 0.0336, 0.2239, 0.4011], ["O", "18f", 0.0414, 0.1864, 0.8892]], "relaxed_in": "r²SCAN", "before_relaxation": {"source": "a calculated one from the Alexandria database", "space_group": "R-3", "cell": {"a": 9.828, "c": 9.388}, "sites": [["Dy", "18f", 0.0424, 0.2547, 0.6435], ["Ir", "3a", 0, 0, 0], ["O", "18f", 0.0331, 0.2235, 0.401], ["O", "18f", 0.0399, 0.1869, 0.8888]]}}, "notes_on_the_results": {"notes": ["Through its 7 O, Dy shares edges with 8 Dy and 1 Ir, and corners with 2 Dy and 1 Ir. Through its 6 O, Ir shares edges with 6 Dy, and corners with 6 Dy.", "The relaxed crystal is itself among the listed phases, one from Alexandria.", "In VASP's r²SCAN, the gap with spin–orbit coupling is 0.89 eV, against 1.05 eV without it. Its band edges weren't searched for again with spin–orbit coupling, so its gap with that may be too wide.", "Without a U, the gap in r²SCAN of a compound with moments on an open d shell can be several times too narrow."]}, "run_times": {"relaxation_and_ground_state": ["The learned potential PET-OMat, first guess at the structure, which DFT may not use (19 atoms): 7 s on 4 vCPUs (Intel Xeon).", "Our DFT code, r²SCAN single point, 4 runs (19 atoms): from 11 s (54 k-points, light settings) to 30 s (54 k-points, spin-polarised) on 4 vCPUs (Intel Xeon), summing to 79 s.", "Our DFT code, r²SCAN single point, 5 runs (spin-polarised): from 12 s (38 atoms, 3×3×3 k-mesh, light settings) to 42 s (38 atoms, 80 k-points) on 16 vCPUs (Intel Xeon), summing to 2.2 min.", "Our DFT code, r²SCAN relaxation (19 atoms, 100 k-points, spin-polarised, 6 steps): 21 s on 16 vCPUs (Intel Xeon).", "Our DFT code, r²SCAN single point with band energies, 2 runs (38 atoms, 80 k-points, spin-polarised): 1.9 min (bands at 61 k-points) and 2.1 min (bands at 108 k-points) on 16 vCPUs (Intel Xeon)."]}}